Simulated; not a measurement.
{"material": "amorphous SiO₂/largely crystalline HfO₂ with an oxide layer of 75% Pa and 25% In", "family": "dipole layers between amorphous silica and largely crystalline hafnia", "design": {"dopant": "In", "codopant": "Pa", "share": 75}, "added_cations_1e14_per_cm2": {"In": 1.81, "Pa": 5.44}, "method": "Learned potentials made this structure. NEP89 quenched the two films, and PET-MAD relaxed them, and then, with every mass set to 25 u, melted the middle of the stack at 5000 K, held it at 3200 K for 4.5 ps, cooled it to 1400 K in 9 ps and then to 100 K, and relaxed it. r²SCAN at 500 eV (PAW, Γ point, dipole correction) then relaxed it for up to 12 steps, towards 0.12 eV/Å. Atoms tagged 0 stayed where the potentials put them, and those tagged 2 moved as one body. The undoped stacks' and crystalline oxides' values were calculated beforehand in the DFT code, with the same PAW files. A threshold shift is the vacuum step of a blank, which is the same stack with a layer of HfO₂, less this stack's.", "check_against_measurements": "This method missed its check: for six elements, differences between mean shifts were 0.32 V off, where 0.25 was allowed and predicting no change gives 0.44. That supports a large change's direction, and not its size. The other quantities are unchecked. No measured shift was compared for In. No measured shift was compared for Pa.", "limits": "There is no silicon channel, gate metal or fixed charge, and the layer was put at the interface by hand. The potentials have no explicit long-range electrostatics. PET-MAD's energies favour large dipoles more than r²SCAN's do, so it probably exaggerates differences between layers. The slab's free faces can set its gap. The melt's height is fixed by an assumed volume for each oxide, which the added thickness mostly repeats.", "note": "This is one small glass. Its step scatters from glass to glass by 0.6 to 1.2 V, depending on the layer, so only the mean of many is a prediction. A state's shares are as the DFT code divides it among the atoms, and another division would give other shares.", "zero_of_the_shifts": "The blank only adds HfO₂ to HfO₂, which should shift nothing, yet its vacuum step lies 0.26 ± 0.05 V from that of the stack with no layer, for an unknown cause. So the zero of these shifts is unsure by about that much, and those from the blank were mostly more negative than the measured ones. This layer's mean shift is negative from the blank and positive from the stack with no layer, so the calculation doesn't show which way it moves a threshold.", "threshold_shift_of_all_cells_V": {"mean": -0.176, "standard_error": 0.06, "cells": 127, "mean_from_the_stack_with_no_layer": 0.085}, "r2SCAN": {"vacuum_step_hafnia_less_silica_eV": -1.085, "slab_gap_eV": 2.418, "highest_filled_state_shares": {"O": 0.96, "Si": 0.0, "Hf": 0.04, "Pa": 0.0, "In": 0.0}, "lowest_empty_state_shares": {"O": 0.12, "Si": 0.0, "Hf": 0.01, "Pa": 0.87, "In": 0.0}, "threshold_shift_V": -0.281, "largest_force_left_eV_per_angstrom": 0.101, "dopants": {"In": {"effective_coordination_number": 4.1, "oxygen_bond_angstrom": 2.083, "share_of_its_oxygens_on_Si": 0.9, "share_of_its_oxygens_on_Hf": 0.1}, "Pa": {"effective_coordination_number": 5.74, "oxygen_bond_angstrom": 2.205, "share_of_its_oxygens_on_Si": 0.31, "share_of_its_oxygens_on_Hf": 0.72}}, "Si_O_Si_bridges": 39, "oxygens_on_one_Si": 18, "O_O_bonds": 0}, "structure_from_the_learned_potentials": {"cell_angstrom": [10.5, 10.5, 30.0], "elements": "O O O O O Si Si O Si Si Si Si O O O O O O Si O O O Si O Si Si O Si Si O O O O O O Si O O O O Si O O O O Si Si Si O O O Si Si Si O O O O O O O Si O O O Si O O Si Si O O Hf O O O Hf Hf O O O O Hf O O Hf O O Hf O Hf O O O Hf O O O O O Hf Hf O O O O O O O Hf O O O O O O O Hf Hf Hf Hf O O O O O Hf O O Hf Hf O O Hf Hf O O Hf Hf O Hf Hf O O O Pa O O O Pa Pa Pa O O Pa O O Pa O O O O O O O O In In O O", "tags": "00011101110100101100001110110011101000110001010010101100001001111000111112211211212111211122221112222112222221121112112221112222221211211211122111111111111111111111111111", "positions_angstrom": [[0.65, 7.372, 8.764], [7.923, 1.244, 8.993], [8.606, 9.774, 5.98], [1.82, 5.993, 13.521], [3.139, 9.935, 10.654], [7.978, 6.651, 10.092], [7.054, 9.508, 6.423], [6.89, 6.583, 11.295], [7.94, 2.841, 9.364], [6.983, 5.865, 12.778], [3.577, 5.791, 7.355], [1.656, 0.709, 15.119], [9.646, 9.429, 8.288], [1.666, 3.479, 5.428], [8.866, 8.017, 10.252], [0.365, 2.667, 7.526], [8.686, 10.465, 13.259], [4.144, 4.947, 11.149], [6.63, 6.561, 7.158], [2.725, 1.775, 7.05], [2.504, 6.864, 6.756], [7.392, 6.573, 8.603], [2.484, 2.484, 11.696], [1.448, 1.213, 11.585], [5.698, 2.328, 14.764], [6.426, 0.661, 8.73], [5.621, 0.34, 10.084], [9.17, 4.308, 11.408], [10.016, 9.482, 6.72], [9.395, 3.806, 5.655], [9.065, 2.934, 10.564], [9.017, 5.428, 10.246], [5.017, 9.892, 12.494], [0.58, 0.2, 6.537], [5.604, 5.145, 13.267], [1.262, 1.297, 7.539], [8.175, 3.65, 7.968], [7.003, 2.709, 5.729], [6.538, 3.329, 9.962], [2.178, 3.437, 10.416], [0.353, 3.848, 6.38], [1.536, 0.612, 8.968], [5.041, 6.431, 7.447], [2.708, 3.308, 13.062], [3.737, 4.37, 6.609], [0.793, 8.464, 15.3], [5.783, 1.675, 6.038], [3.136, 2.977, 6.044], [4.424, 3.187, 15.275], [4.432, 2.27, 5.311], [0.32, 1.306, 14.462], [7.929, 3.869, 6.382], [2.782, 4.97, 10.314], [1.654, 0.045, 10.466], [6.676, 9.743, 7.996], [6.801, 7.912, 6.253], [5.627, 1.62, 7.673], [6.175, 0.134, 5.596], [0.978, 3.811, 18.154], [0.434, 5.36, 6.996], [0.163, 8.031, 6.303], [10.199, 8.495, 9.468], [0.054, 4.393, 12.235], [7.521, 6.932, 13.834], [2.188, 6.075, 18.49], [0.928, 6.899, 7.209], [2.892, 5.455, 8.786], [7.207, 5.324, 6.271], [4.48, 0.19, 11.207], [0.782, 5.879, 12.284], [1.7, 5.995, 10.963], [5.818, 0.067, 18.675], [1.614, 0.185, 20.584], [1.571, 0.033, 22.676], [10.316, 8.138, 24.686], [6.238, 3.842, 20.737], [4.995, 7.081, 16.863], [3.319, 1.45, 23.159], [10.399, 1.223, 21.039], [6.982, 6.382, 20.968], [6.82, 0.08, 24.631], [2.188, 1.614, 16.352], [10.317, 6.698, 23.162], [5.174, 6.824, 18.792], [7.082, 1.212, 20.991], [8.055, 7.162, 15.764], [5.067, 7.813, 22.872], [10.372, 7.015, 18.486], [8.565, 7.181, 19.544], [9.228, 5.53, 16.337], [5.068, 9.286, 24.261], [8.579, 5.284, 22.677], [3.318, 0.08, 24.632], [8.565, 7.81, 22.875], [10.152, 2.236, 18.505], [1.229, 0.957, 18.741], [0.054, 9.149, 20.499], [6.814, 8.139, 24.689], [5.068, 2.564, 22.869], [6.819, 5.329, 24.631], [5.068, 4.036, 24.26], [8.081, 4.453, 20.795], [3.319, 1.24, 20.955], [10.321, 5.329, 24.636], [3.318, 5.331, 24.634], [3.319, 8.14, 24.687], [8.579, 0.033, 22.677], [1.57, 5.283, 22.677], [10.32, 0.078, 24.634], [7.647, 4.135, 17.121], [1.837, 4.426, 15.797], [8.568, 2.562, 22.874], [7.716, 8.975, 19.879], [9.268, 3.229, 19.9], [10.071, 6.911, 12.364], [1.567, 7.811, 22.876], [2.97, 0.267, 14.297], [0.629, 5.661, 17.057], [3.316, 6.701, 23.161], [6.816, 6.7, 23.162], [1.568, 9.286, 24.262], [8.034, 5.304, 18.905], [4.004, 5.399, 16.506], [6.388, 8.522, 16.055], [5.073, 0.037, 22.676], [10.32, 2.889, 24.683], [8.568, 9.284, 24.261], [6.816, 2.89, 24.685], [1.571, 2.561, 22.872], [1.57, 4.035, 24.261], [8.806, 10.449, 20.63], [3.32, 2.889, 24.686], [1.246, 9.872, 16.137], [5.02, 5.612, 20.348], [6.817, 1.452, 23.161], [9.219, 2.758, 16.808], [6.616, 5.816, 16.444], [8.572, 4.035, 24.261], [2.768, 10.46, 17.664], [3.836, 1.606, 18.17], [7.419, 9.822, 17.815], [10.32, 1.448, 23.16], [5.069, 5.286, 22.675], [3.341, 6.6, 21.012], [0.493, 9.375, 10.637], [3.484, 5.034, 14.264], [3.985, 1.77, 11.431], [1.199, 8.866, 13.797], [10.039, 6.482, 20.938], [8.696, 1.425, 14.711], [1.451, 7.25, 19.954], [4.671, 9.435, 14.587], [1.414, 7.212, 16.073], [3.915, 9.096, 16.703], [5.428, 1.878, 19.737], [7.071, 3.006, 15.414], [8.277, 0.147, 16.146], [3.076, 3.571, 17.424], [4.118, 4.074, 19.264], [8.161, 7.942, 17.685], [2.491, 9.25, 19.316], [4.293, 7.325, 14.684], [6.073, 2.245, 13.202], [7.947, 4.528, 12.49], [9.664, 8.301, 15.193], [5.653, 0.767, 15.26], [5.509, 3.487, 11.675], [9.833, 8.827, 12.88], [8.807, 0.592, 18.701], [6.522, 2.893, 18.2]]}, "structure_after_r2SCAN": {"cell_angstrom": [10.5, 10.5, 30.0], "elements": "O O O O O Si Si O Si Si Si Si O O O O O O Si O O O Si O Si Si O Si Si O O O O O O Si O O O O Si O O O O Si Si Si O O O Si Si Si O O O O O O O Si O O O Si O O Si Si O O Hf O O O Hf Hf O O O O Hf O O Hf O O Hf O Hf O O O Hf O O O O O Hf Hf O O O O O O O Hf O O O O O O O Hf Hf Hf Hf O O O O O Hf O O Hf Hf O O Hf Hf O O Hf Hf O Hf Hf O O O Pa O O O Pa Pa Pa O O Pa O O Pa O O O O O O O O In In O O", "tags": "00011101110100101100001110110011101000110001010010101100001001111000111112211211212111211122221112222112222221121112112221112222221211211211122111111111111111111111111111", "positions_angstrom": [[0.65, 7.372, 8.764], [7.923, 1.244, 8.993], [8.606, 9.774, 5.98], [1.944, 5.952, 13.481], [3.147, 9.919, 10.655], [8.009, 6.656, 10.076], [7.054, 9.508, 6.423], [6.928, 6.566, 11.281], [7.96, 2.837, 9.355], [7.077, 5.843, 12.75], [3.577, 5.791, 7.355], [1.911, 0.61, 15.136], [9.646, 9.429, 8.288], [1.666, 3.479, 5.428], [8.887, 8.022, 10.258], [0.365, 2.667, 7.526], [8.881, 10.479, 13.256], [4.182, 4.976, 11.155], [6.63, 6.561, 7.158], [2.725, 1.775, 7.05], [2.504, 6.864, 6.756], [7.392, 6.573, 8.603], [2.539, 2.485, 11.706], [1.482, 1.226, 11.587], [5.877, 2.282, 14.714], [6.426, 0.661, 8.73], [5.627, 0.327, 10.074], [9.245, 4.321, 11.358], [10.016, 9.482, 6.72], [9.395, 3.806, 5.655], [9.125, 2.95, 10.516], [9.079, 5.458, 10.221], [5.083, 9.84, 12.454], [0.58, 0.2, 6.537], [5.703, 5.112, 13.244], [1.262, 1.297, 7.539], [8.175, 3.65, 7.968], [7.003, 2.709, 5.729], [6.569, 3.338, 9.96], [2.241, 3.437, 10.422], [0.353, 3.848, 6.38], [1.536, 0.612, 8.968], [5.041, 6.431, 7.447], [2.819, 3.313, 13.054], [3.737, 4.37, 6.609], [1.036, 8.402, 15.236], [5.783, 1.675, 6.038], [3.136, 2.977, 6.044], [4.589, 3.078, 15.292], [4.432, 2.27, 5.311], [0.576, 1.192, 14.473], [7.929, 3.869, 6.382], [2.821, 4.978, 10.315], [1.676, 0.06, 10.463], [6.676, 9.743, 7.996], [6.801, 7.912, 6.253], [5.627, 1.62, 7.673], [6.175, 0.134, 5.596], [1.28, 3.658, 17.98], [0.434, 5.36, 6.996], [0.163, 8.031, 6.303], [10.209, 8.501, 9.464], [0.123, 4.404, 12.2], [7.625, 6.902, 13.81], [2.521, 5.876, 18.382], [0.928, 6.899, 7.209], [2.892, 5.455, 8.786], [7.207, 5.324, 6.271], [4.501, 0.157, 11.198], [0.865, 5.882, 12.277], [1.741, 6.016, 10.935], [6.188, -0.01, 18.582], [1.95, -0.016, 20.518], [1.952, -0.215, 22.589], [10.696, 7.89, 24.599], [6.657, 3.667, 20.642], [5.284, 6.979, 16.847], [3.699, 1.202, 23.073], [10.753, 1.016, 20.977], [7.379, 6.19, 20.873], [7.201, -0.168, 24.544], [2.375, 1.54, 16.382], [10.697, 6.45, 23.076], [5.539, 6.644, 18.741], [7.429, 1.029, 20.891], [8.344, 7.042, 15.69], [5.448, 7.565, 22.786], [10.743, 6.881, 18.425], [8.93, 7.044, 19.486], [9.528, 5.419, 16.199], [5.449, 9.038, 24.174], [8.96, 5.036, 22.59], [3.698, -0.167, 24.546], [8.945, 7.562, 22.788], [10.499, 2.051, 18.332], [1.588, 0.829, 18.714], [0.414, 8.936, 20.419], [7.195, 7.891, 24.602], [5.448, 2.316, 22.782], [7.2, 5.081, 24.545], [5.449, 3.788, 24.173], [8.503, 4.274, 20.686], [3.702, 1.026, 20.837], [10.701, 5.082, 24.549], [3.699, 5.083, 24.547], [3.699, 7.892, 24.6], [8.96, -0.215, 22.59], [1.951, 5.035, 22.59], [10.701, -0.17, 24.547], [7.923, 4.037, 17.051], [2.149, 4.39, 15.723], [8.949, 2.314, 22.787], [8.062, 8.824, 19.801], [9.619, 3.002, 19.738], [10.178, 6.934, 12.394], [1.948, 7.563, 22.789], [3.282, 0.174, 14.408], [0.911, 5.561, 16.956], [3.697, 6.453, 23.075], [7.196, 6.452, 23.076], [1.949, 9.038, 24.175], [8.44, 5.152, 18.802], [4.295, 5.31, 16.409], [6.69, 8.427, 16.064], [5.453, -0.211, 22.589], [10.701, 2.641, 24.597], [8.949, 9.037, 24.175], [7.197, 2.642, 24.598], [1.952, 2.313, 22.786], [1.951, 3.787, 24.174], [9.133, 10.314, 20.541], [3.701, 2.641, 24.599], [1.509, 9.763, 16.14], [5.392, 5.411, 20.295], [7.198, 1.204, 23.074], [9.471, 2.61, 16.656], [6.908, 5.716, 16.408], [8.952, 3.787, 24.174], [3.097, 10.347, 17.616], [4.188, 1.507, 18.057], [7.753, 9.66, 17.732], [10.7, 1.2, 23.073], [5.45, 5.038, 22.588], [3.699, 6.385, 20.918], [0.51, 9.387, 10.641], [3.641, 5.07, 14.248], [4.018, 1.736, 11.434], [1.43, 8.893, 13.752], [10.415, 6.249, 20.838], [8.948, 1.403, 14.716], [1.812, 7.061, 19.88], [4.992, 9.355, 14.554], [1.67, 7.123, 15.957], [4.237, 8.967, 16.672], [5.744, 1.744, 19.688], [7.272, 2.949, 15.338], [8.538, 0.055, 16.079], [3.392, 3.465, 17.372], [4.444, 3.887, 19.243], [8.527, 7.783, 17.611], [2.816, 9.074, 19.216], [4.541, 7.288, 14.631], [6.145, 2.248, 13.136], [8.044, 4.529, 12.458], [9.912, 8.232, 15.131], [5.948, 0.695, 15.168], [5.521, 3.481, 11.648], [10.061, 8.879, 12.83], [9.198, 0.408, 18.581], [6.789, 2.821, 18.122]]}, "run_times": ["melt and quench of 2 cells with the learned potential PET-MAD, 64 runs (170 atoms): 4,447 to 6,312 s each on 4 vCPUs (AMD EPYC).", "r²SCAN relaxation, 128 runs (170 atoms): 335 to 3,341 s each on 16 vCPUs (AMD EPYC, Intel Xeon).", "HSE06 single point, 4 runs (170 atoms): 583 to 734 s each on 16 vCPUs (AMD EPYC)."]}